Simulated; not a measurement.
{"material": "amorphous SiO₂/largely crystalline HfO₂ with an oxide layer of 75% W and 25% Pb", "family": "dipole layers between amorphous silica and largely crystalline hafnia", "design": {"dopant": "Pb", "codopant": "W", "share": 75}, "added_cations_1e14_per_cm2": {"Pb": 1.81, "W": 5.44}, "method": "Learned potentials made this structure. NEP89 quenched the two films, and PET-MAD relaxed them, and then, with every mass set to 25 u, melted the middle of the stack at 5000 K, held it at 3200 K for 4.5 ps, cooled it to 1400 K in 9 ps and then to 100 K, and relaxed it. r²SCAN at 500 eV (PAW, Γ point, dipole correction) then relaxed it for up to 12 steps, towards 0.12 eV/Å. Atoms tagged 0 stayed where the potentials put them, and those tagged 2 moved as one body. The undoped stacks' and crystalline oxides' values were calculated beforehand in the DFT code, with the same PAW files. A threshold shift is the vacuum step of a blank, which is the same stack with a layer of HfO₂, less this stack's.", "check_against_measurements": "This method missed its check: for six elements, differences between mean shifts were 0.32 V off, where 0.25 was allowed and predicting no change gives 0.44. That supports a large change's direction, and not its size. The other quantities are unchecked. No measured shift was compared for Pb. No measured shift was compared for W.", "limits": "There is no silicon channel, gate metal or fixed charge, and the layer was put at the interface by hand. The potentials have no explicit long-range electrostatics. PET-MAD's energies favour large dipoles more than r²SCAN's do, so it probably exaggerates differences between layers. The slab's free faces can set its gap. The melt's height is fixed by an assumed volume for each oxide, which the added thickness mostly repeats.", "note": "This is one small glass. Its step scatters from glass to glass by 0.6 to 1.2 V, depending on the layer, so only the mean of many is a prediction. A state's shares are as the DFT code divides it among the atoms, and another division would give other shares.", "zero_of_the_shifts": "The blank only adds HfO₂ to HfO₂, which should shift nothing, yet its vacuum step lies 0.26 ± 0.05 V from that of the stack with no layer, for an unknown cause. So the zero of these shifts is unsure by about that much, and those from the blank were mostly more negative than the measured ones.", "threshold_shift_of_all_cells_V": {"mean": -0.523, "standard_error": 0.065, "cells": 128, "mean_from_the_stack_with_no_layer": -0.258}, "r2SCAN": {"vacuum_step_hafnia_less_silica_eV": -0.007, "slab_gap_eV": 2.88, "highest_filled_state_shares": {"Si": 0.0, "O": 0.94, "Hf": 0.06, "Pb": 0.0, "W": 0.0}, "lowest_empty_state_shares": {"Si": 0.0, "O": 0.4, "Hf": 0.04, "Pb": 0.04, "W": 0.51}, "threshold_shift_V": -1.389, "largest_force_left_eV_per_angstrom": 0.53, "dopants": {"Pb": {"effective_coordination_number": 4.09, "oxygen_bond_angstrom": 2.37, "share_of_its_oxygens_on_Si": 0.0, "share_of_its_oxygens_on_Hf": 0.22}, "W": {"effective_coordination_number": 4.2, "oxygen_bond_angstrom": 1.807, "share_of_its_oxygens_on_Si": 0.08, "share_of_its_oxygens_on_Hf": 0.58}}, "Si_O_Si_bridges": 47, "oxygens_on_one_Si": 2, "O_O_bonds": 0}, "structure_from_the_learned_potentials": {"cell_angstrom": [10.5, 10.5, 30.0], "elements": "Si O O Si O O O O O O O O O O Si O O O O Si O Si O Si O O O Si O O Si O Si Si O O O O O Si O O Si Si Si Si Si O O O O O O Si Si O O O Si Si Si Si O O O O O O Si Si O O O O Hf O O Hf Hf O O Hf O O O O O Hf Hf O O Hf Hf O O Hf O O O O O Hf O O O Hf Hf Hf O O Hf O O O Hf O O O O O O O O Hf O Hf Hf Hf Hf O O O O O O O O Hf Hf Hf Hf O O O Pb W O O O W W O W W O O O O O O O O O O O Pb O W O O O O", "tags": "1001111100110100100000001010110110011001000101000001100100111100111110012212212222211111122211212111212122211212122211221122112121112212122211111111111111111111111111111111", "positions_angstrom": [[5.542, 5.338, 9.663], [6.033, 1.217, 6.072], [3.886, 8.082, 8.388], [3.46, 4.506, 11.43], [1.241, 1.257, 11.708], [10.472, 10.058, 15.06], [10.271, 0.368, 9.596], [7.035, 4.863, 10.111], [4.447, 2.524, 7.799], [1.002, 2.716, 5.036], [3.103, 3.09, 12.138], [7.256, 2.161, 10.659], [8.086, 0.843, 7.758], [1.445, 7.55, 9.465], [3.244, 1.565, 8.329], [6.092, 9.52, 7.604], [2.252, 5.164, 10.586], [9.304, 9.105, 7.807], [6.905, 5.936, 5.801], [1.547, 9.244, 5.639], [5.449, 5.414, 8.051], [9.769, 4.477, 8.268], [0.288, 3.91, 7.168], [2.596, 6.413, 5.762], [6.466, 0.126, 12.143], [10.462, 9.365, 5.36], [7.885, 10.098, 9.99], [6.982, 0.121, 6.775], [3.979, 5.712, 12.451], [4.603, 4.196, 10.327], [2.14, 1.703, 5.65], [8.934, 3.939, 11.644], [4.178, 7.186, 11.734], [4.805, 9.402, 8.576], [7.857, 9.764, 5.706], [8.924, 3.336, 9.048], [8.754, 8.07, 14.066], [8.753, 5.523, 7.578], [1.642, 5.239, 5.164], [2.789, 1.643, 11.445], [5.622, 3.816, 5.9], [9.032, 7.354, 5.743], [8.516, 5.862, 6.014], [7.663, 0.679, 11.187], [4.952, 2.414, 6.248], [0.046, 0.288, 11.225], [9.152, 8.893, 6.172], [4.192, 6.049, 5.743], [2.104, 0.169, 5.098], [2.278, 7.878, 5.057], [9.487, 4.816, 5.153], [2.894, 1.869, 9.852], [0.449, 9.31, 11.701], [5.515, 5.344, 6.415], [2.284, 7.912, 8.14], [5.161, 9.609, 10.124], [2.138, 6.531, 7.317], [2.01, 1.713, 7.286], [8.942, 10.365, 8.766], [1.151, 7.968, 12.259], [1.032, 6.163, 10.239], [7.998, 3.579, 10.352], [3.814, 0.082, 8.166], [1.738, 9.137, 7.243], [10.494, 5.311, 9.416], [9.126, 0.745, 11.944], [5.064, 6.744, 10.405], [3.813, 0.464, 11.96], [5.057, 9.937, 11.691], [0.465, 4.179, 5.578], [3.65, 2.209, 5.301], [2.701, 7.874, 11.724], [7.274, 10.095, 24.898], [2.026, 3.084, 24.915], [2.135, 0.103, 18.318], [2.026, 10.088, 24.903], [4.469, 6.581, 24.964], [1.567, 8.253, 20.729], [5.898, 3.084, 23.424], [9.713, 3.088, 24.961], [7.273, 3.091, 24.892], [0.653, 10.089, 23.432], [9.715, 6.591, 24.955], [1.784, 1.464, 19.75], [8.504, 2.288, 20.57], [0.812, 10.167, 21.398], [0.319, 3.22, 21.346], [5.349, 0.993, 17.712], [9.84, 5.057, 20.631], [2.025, 6.591, 24.914], [4.469, 3.079, 24.959], [0.655, 3.09, 23.44], [2.881, 5.035, 20.966], [8.561, 10.269, 20.908], [10.038, 4.839, 23.146], [1.39, 5.72, 17.795], [2.062, 8.336, 22.952], [6.872, 10.467, 18.7], [5.728, 10.005, 21.328], [0.999, 6.254, 21.298], [7.31, 8.338, 22.947], [4.846, 8.351, 20.409], [10.036, 8.34, 23.14], [8.92, 6.455, 21.583], [2.065, 4.841, 22.959], [8.568, 8.339, 24.529], [3.318, 1.331, 24.537], [7.016, 1.012, 20.478], [3.752, 10.475, 17.243], [7.312, 4.846, 22.943], [3.277, 1.298, 21.045], [4.468, 10.081, 24.962], [7.795, 4.887, 19.899], [9.715, 10.089, 24.955], [8.565, 1.339, 24.526], [7.308, 1.34, 22.94], [1.448, 1.506, 16.829], [3.399, 7.07, 20.905], [10.037, 1.342, 23.142], [4.782, 1.332, 23.14], [8.793, 8.74, 16.651], [4.773, 4.953, 19.99], [4.787, 4.835, 23.149], [3.317, 8.331, 24.537], [5.426, 4.886, 14.949], [10.004, 8.053, 18.288], [8.565, 4.839, 24.529], [8.179, 8.175, 21.03], [5.899, 10.085, 23.429], [10.101, 8.246, 20.256], [5.37, 8.292, 18.459], [0.391, 4.213, 16.692], [2.062, 1.344, 22.952], [4.785, 8.333, 23.146], [1.938, 4.641, 19.311], [7.275, 6.59, 24.908], [6.088, 2.969, 21.223], [0.656, 6.59, 23.437], [5.904, 6.585, 23.434], [3.32, 4.832, 24.542], [10.219, 1.368, 20.65], [1.024, 7.87, 13.86], [6.375, 10.145, 16.345], [3.378, 3.15, 21.39], [8.09, 0.437, 14.784], [8.87, 3.679, 13.506], [4.709, 2.662, 16.588], [10.149, 2.379, 18.71], [0.343, 9.866, 18.226], [4.782, 4.453, 16.514], [10.476, 2.495, 16.997], [7.524, 2.581, 13.785], [6.286, 4.02, 19.729], [6.864, 8.7, 17.459], [6.26, 7.196, 21.1], [6.562, 7.411, 16.266], [3.046, 9.596, 20.062], [10.066, 5.887, 18.78], [0.374, 7.236, 16.44], [8.957, 1.878, 16.275], [10.311, 2.958, 14.125], [4.99, 8.456, 12.418], [0.382, 6.684, 11.627], [6.563, 2.567, 18.658], [5.966, 4.894, 17.744], [6.773, 6.686, 14.122], [3.201, 5.287, 16.774], [10.149, 8.351, 15.116], [4.622, 1.23, 19.579], [7.954, 8.033, 18.898], [8.532, 5.199, 14.357], [1.624, 7.538, 18.73]]}, "structure_after_r2SCAN": {"cell_angstrom": [10.5, 10.5, 30.0], "elements": "Si O O Si O O O O O O O O O O Si O O O O Si O Si O Si O O O Si O O Si O Si Si O O O O O Si O O Si Si Si Si Si O O O O O O Si Si O O O Si Si Si Si O O O O O O Si Si O O O O Hf O O Hf Hf O O Hf O O O O O Hf Hf O O Hf Hf O O Hf O O O O O Hf O O O Hf Hf Hf O O Hf O O O Hf O O O O O O O O Hf O Hf Hf Hf Hf O O O O O O O O Hf Hf Hf Hf O O O Pb W O O O W W O W W O O O O O O O O O O O Pb O W O O O O", "tags": "1001111100110100100000001010110110011001000101000001100100111100111110012212212222211111122211212111212122211212122211221122112121112212122211111111111111111111111111111111", "positions_angstrom": [[5.56, 5.313, 9.661], [6.033, 1.217, 6.072], [3.886, 8.082, 8.388], [3.463, 4.501, 11.423], [1.257, 1.261, 11.713], [11.672, 10.471, 15.041], [10.287, 0.35, 9.601], [7.043, 4.812, 10.067], [4.447, 2.524, 7.799], [1.002, 2.716, 5.036], [3.138, 3.079, 12.128], [7.349, 2.168, 10.751], [8.086, 0.843, 7.758], [1.421, 7.548, 9.443], [3.244, 1.565, 8.329], [6.092, 9.52, 7.604], [2.245, 5.14, 10.571], [9.304, 9.105, 7.807], [6.905, 5.936, 5.801], [1.547, 9.244, 5.639], [5.449, 5.414, 8.051], [9.769, 4.477, 8.268], [0.288, 3.91, 7.168], [2.596, 6.413, 5.762], [6.497, 0.118, 12.158], [10.462, 9.365, 5.36], [7.898, 10.111, 9.996], [6.982, 0.121, 6.775], [4.013, 5.695, 12.43], [4.587, 4.192, 10.294], [2.14, 1.703, 5.65], [8.989, 4.07, 11.586], [4.263, 7.165, 11.727], [4.805, 9.402, 8.576], [7.857, 9.764, 5.706], [8.952, 3.317, 9.042], [9.486, 8.835, 14.434], [8.753, 5.523, 7.578], [1.642, 5.239, 5.164], [2.809, 1.636, 11.448], [5.622, 3.816, 5.9], [9.032, 7.354, 5.743], [8.516, 5.862, 6.014], [7.714, 0.659, 11.234], [4.952, 2.414, 6.248], [0.092, 0.254, 11.23], [9.152, 8.893, 6.172], [4.192, 6.049, 5.743], [2.104, 0.169, 5.098], [2.278, 7.878, 5.057], [9.487, 4.816, 5.153], [2.881, 1.859, 9.846], [0.554, 9.289, 11.682], [5.515, 5.344, 6.415], [2.284, 7.912, 8.14], [5.192, 9.61, 10.116], [2.138, 6.531, 7.317], [2.01, 1.713, 7.286], [8.949, 10.368, 8.774], [1.31, 7.981, 12.272], [1.041, 6.17, 10.254], [8.048, 3.585, 10.367], [3.814, 0.082, 8.166], [1.738, 9.137, 7.243], [10.484, 5.337, 9.416], [9.178, 0.673, 11.973], [5.148, 6.729, 10.4], [3.84, 0.452, 11.933], [5.091, 9.925, 11.691], [0.465, 4.179, 5.578], [3.65, 2.209, 5.301], [2.803, 7.862, 11.589], [8.265, 10.834, 25.198], [3.018, 3.823, 25.215], [3.383, 0.966, 18.652], [3.018, 10.828, 25.203], [5.461, 7.32, 25.264], [2.592, 8.993, 21.021], [6.89, 3.823, 23.724], [10.705, 3.827, 25.261], [8.265, 3.83, 25.192], [1.645, 10.828, 23.732], [10.707, 7.33, 25.255], [2.806, 2.163, 20.242], [9.578, 2.963, 20.808], [1.782, 10.843, 21.713], [1.353, 3.986, 21.651], [6.377, 1.686, 17.886], [10.894, 5.789, 20.912], [3.017, 7.33, 25.214], [5.461, 3.818, 25.259], [1.647, 3.83, 23.74], [3.923, 5.777, 21.289], [9.5, 10.908, 21.302], [11.03, 5.578, 23.446], [2.429, 6.407, 18.116], [3.054, 9.076, 23.252], [7.688, 11.091, 19.106], [6.432, 10.968, 21.602], [2.036, 6.996, 21.592], [8.302, 9.078, 23.247], [5.838, 9.148, 20.642], [11.028, 9.079, 23.44], [9.965, 7.157, 21.89], [3.057, 5.58, 23.259], [9.56, 9.078, 24.829], [4.309, 2.071, 24.837], [8.109, 1.714, 20.826], [4.863, 11.063, 17.419], [8.303, 5.586, 23.243], [4.47, 2.055, 21.376], [5.46, 10.82, 25.262], [8.828, 5.528, 20.225], [10.706, 10.828, 25.255], [9.556, 2.078, 24.826], [8.3, 2.079, 23.24], [2.733, 2.377, 17.187], [4.467, 7.818, 21.206], [11.029, 2.081, 23.442], [5.774, 2.071, 23.44], [9.94, 9.498, 16.89], [5.838, 5.666, 20.335], [5.779, 5.574, 23.449], [4.309, 9.07, 24.837], [6.398, 5.774, 15.222], [11.168, 8.862, 18.513], [9.557, 5.578, 24.829], [9.245, 8.857, 21.321], [6.891, 10.824, 23.729], [11.148, 8.964, 20.484], [6.376, 8.901, 18.685], [1.43, 4.932, 16.935], [3.053, 2.083, 23.252], [5.777, 9.072, 23.446], [2.98, 5.346, 19.643], [8.267, 7.329, 25.208], [7.064, 3.582, 21.48], [1.648, 7.329, 23.737], [6.896, 7.324, 23.734], [4.312, 5.571, 24.842], [11.356, 2.115, 20.994], [1.441, 7.97, 13.867], [7.577, 10.869, 16.651], [4.449, 3.9, 21.745], [9.193, 1.106, 15.04], [9.324, 4.375, 13.426], [5.872, 3.345, 16.682], [11.23, 3.052, 19.004], [1.59, 10.619, 18.524], [5.852, 5.137, 16.757], [11.664, 3.207, 17.319], [8.282, 3.231, 14.289], [7.307, 4.696, 20.006], [7.885, 9.369, 17.79], [7.325, 8.07, 21.274], [7.681, 8.101, 16.572], [4.066, 10.296, 20.323], [11.113, 6.589, 19.066], [1.427, 7.89, 16.666], [10.349, 2.489, 16.365], [10.952, 3.941, 13.766], [5.052, 8.443, 12.416], [0.476, 6.699, 11.683], [7.529, 3.192, 18.973], [7.0, 5.535, 18.048], [7.46, 7.708, 14.324], [4.233, 5.825, 17.11], [11.04, 8.892, 15.336], [5.206, 2.068, 19.496], [9.058, 8.78, 19.121], [8.99, 6.032, 13.985], [2.677, 8.204, 19.008]]}, "run_times": ["melt and quench of 2 cells with the learned potential PET-MAD, 64 runs (172 atoms): 2,232 to 5,396 s each on 4 vCPUs (AMD EPYC, Intel Xeon).", "r²SCAN relaxation, 128 runs (172 atoms): 120 to 1,000 s each on 16 vCPUs (AMD EPYC, Intel Xeon).", "HSE06 single point, 4 runs (172 atoms): 479 to 562 s each on 16 vCPUs (AMD EPYC)."]}